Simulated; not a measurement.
{"formula": "ThInH", "space_group": "Cmcm", "property": "electric field gradients and quadrupole couplings", "method": {"name": "r²SCAN", "program": "dft", "known_error": "In our tests on 74 crystals, 83 quadrupole couplings of various elements lay typically 10% from the measured ones, and within 25% four times in five, though small ones can be far off."}, "notes": ["The gradients are for atoms at rest. Vzz is the tensor's principal value of largest size. A coupling is the size of eQVzz/h, for the isotope's tabulated quadrupole moment Q (Stone, IAEA, INDC(NDS)-0833, 2021).", "Spin–orbit coupling is left out, which can move the gradients at and beside Th and In. In our tests it moved some heavy elements' by next to nothing, and Bi's in Bi₂Se₃ by over half.", "We haven't compared a gradient at Th with measurement, so the known error doesn't cover it.", "Our tests had no ²H."], "caution": "Some of these results are doubtful; see the notes after them.", "values": {"sites": {"Th": {"Vzz_1e21_V_per_m2": 1.54, "asymmetry": 0.62, "isotope": "229Th", "quadrupole_coupling_size_MHz": 116, "highest_NQR_line_MHz": 32.7}, "In": {"Vzz_1e21_V_per_m2": -3.85, "asymmetry": 0.25, "Vzz_axis": "along a", "isotope": "115In", "quadrupole_coupling_size_MHz": 71.9, "highest_NQR_line_MHz": 11.9}, "H": {"Vzz_1e21_V_per_m2": -0.16, "asymmetry": 0.88, "isotope": "2H", "quadrupole_coupling_size_MHz": 0.011, "highest_NQR_line_MHz": 0.011}}}, "structure": {"cell": {"a": 4.372, "b": 12.276, "c": 4.455}, "sites": [["Th", "4c", 0, 0.1579, 0.25], ["In", "4c", 0, 0.431, 0.25], ["H", "4c", 0, 0.7466, 0.25]], "relaxed_in": "r²SCAN", "starting_structure": "a calculated one from the Alexandria database"}, "ground_state": {"method": "r²SCAN", "program": "dft", "energy_above_hull_meV_per_atom": 0, "magnetic_order": "none"}, "notes_on_the_results": {"notes": ["By Löwdin's projections, In's p orbital along the axis of Vzz holds 0.84 electrons, and the two across it 0.74 each on average. These counts move charge from anions to cations, so they compare only between sites with like neighbours, and to about 0.03 electron. In our tests an imbalance of under 0.2 electron followed the gradient poorly.", "At Th and H, a coarser mesh of k-points may change the gradient by up to a quarter, or by 0.04 × 10²¹ V/m² where it is small.", "Where the asymmetry is near 1, Vzz's sign and axis say little."]}, "run_times": {"this_property": ["r²SCAN single point with electric field gradients (6 atoms, 3,600 k-points): 13 s on 16 vCPUs (Intel Xeon).", "r²SCAN single point with electric field gradients (6 atoms, 1,512 k-points): 33 s on 4 vCPUs (Intel Xeon).", "r²SCAN single point (6 atoms, 756 k-points): 13 s on 4 vCPUs (Intel Xeon).", "Together these used 6.5 vCPU-minutes."]}}